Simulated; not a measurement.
{"formula": "CaMg3Br8", "space_group": "R-3m", "property": "band gap", "method": {"name": "HSE06, without phonons or spin–orbit coupling, but for the values that name the coupling", "program": "dft"}, "notes": ["The change that spin–orbit coupling makes to the gap is from HSE06 made self-consistent with it."], "structure": {"cell": {"a": 7.862, "c": 18.855}, "sites": [["Ca", "3a", 0, 0, 0], ["Mg", "9e", 0.5, 0, 0], ["Br", "6c", 0, 0, 0.2542], ["Br", "18h", 0.1575, 0.8425, 0.5859]], "relaxed_in": "r²SCAN+rVV10", "starting_structure": "a calculated one from the Alexandria database"}, "values": {"band_gap_eV": 5.37, "gap_type": "direct", "valence_top_at": "Γ", "conduction_bottom_at": "Γ", "least_direct_gap_eV": 5.37, "band_gap_with_spin_orbit_eV": 5.23, "least_direct_gap_with_spin_orbit_eV": 5.23}, "ground_state": {"method": "r²SCAN+rVV10", "program": "dft", "energy_above_hull_meV_per_atom": 16, "band_gap_eV": 4.9, "magnetic_order": "none"}, "notes_on_the_results": {"notes": ["The remaining notes are on the crystal's structure and ground state.", "The crystal's relaxation began in space group C2/m with 12 atoms in the primitive cell, and ended within 0.03 Å of the higher symmetry of space group R-3m."], "on_the_method": {"known_error": "In our tests on ten ionic halides to which it gave 4 to 6 eV, HSE06 was 1.1 to 2.6 eV narrower than the measured band gap."}}, "run_times": {"this_property": ["HSE06 single point with band energies (12 atoms, 16 k-points, bands at 2 k-points): 16 s on 16 vCPUs (Intel Xeon).", "r²SCAN+SOC single point with band energies (12 atoms, 3×3×3 k-mesh, with a search for the band edges over many further k-points): 10 s on 16 vCPUs (Intel Xeon).", "HSE06+SOC single point (12 atoms, 16 k-points): 58 s on 16 vCPUs (Intel Xeon).", "r²SCAN single point, 2 runs (12 atoms): 8 s (5×5×5 k-mesh) and 9 s (3×3×3 k-mesh) on 4 vCPUs (Intel Xeon).", "r²SCAN single point with band energies, 2 runs (12 atoms, 3×3×3 k-mesh): 5 s (bands at 3 k-points) and 28 s (bands at 39 k-points) on 4 vCPUs (Intel Xeon).", "Together these used 26 vCPU-minutes."]}}